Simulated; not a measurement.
{"formula": "K2Mg(CO3)2", "space_group": "R-3m", "property": "relaxed structure and ground state", "method": {"name": "r²SCAN0", "program": "dft", "in_general": "The crystal is relaxed with density functional theory in a plane-wave PAW code, using r²SCAN0, a hybrid of r²SCAN with a quarter of exact exchange, with spin. DFT starts from a learned potential's guess (PET-MAD or PET-OMat) where that lies near the starting structure, and from the starting structure too where the guess goes far. A few collinear magnetic orders are tried wherever a moment survives, and the relaxation keeps the starting symmetry unless such an order lowers it. All this is at 0 K, for perfectly ordered crystals, without zero-point energy, spin–orbit coupling, a Hubbard U or long-range dispersion forces. Here r²SCAN relaxes each crystal first and searches its magnetic orders. r²SCAN0 then relaxes it again on a coarser k-mesh, and its energy is corrected to the usual mesh by the change that r²SCAN shows between the two. In HSE06, where we tested it, that leaves an error of about 2 meV per atom in an insulator, and up to 20 in a metal. Where both functionals give a crystal no moments and a gap of over 0.15 eV, and r²SCAN shows that the coarser mesh displaces its structure, that is corrected in the same way."}, "values": {"volume_Å3_per_atom": 11.82, "density_g_per_cm3": 2.84, "formation_energy_eV_per_atom": -2.083, "band_gap_eV": 7.56, "least_direct_gap_eV": 7.56, "magnetic_order": "none"}, "structure": {"cell": {"a": 5.121, "c": 17.179}, "sites": [["K", "6c", 0, 0, 0.2101], ["Mg", "3a", 0, 0, 0], ["C", "6c", 0, 0, 0.4037], ["O", "18h", 0.144, 0.856, 0.5951]], "relaxed_in": "r²SCAN0", "starting_structure": "a calculated one from the Materials Project", "before_relaxation": {"space_group": "R-3m", "cell": {"a": 5.16, "c": 17.102}, "sites": [["K", "6c", 0, 0, 0.2105], ["Mg", "3a", 0, 0, 0], ["C", "6c", 0, 0, 0.4041], ["O", "18h", 0.1446, 0.8554, 0.5947]]}}, "notes_on_the_results": {"notes": ["Relaxed K₂Mg(CO₃)₂: space group R-3m, 11 atoms in the primitive cell, 11.82 Å³ per atom, 2.84 g/cm³", "Neighbours: K has 9 O (6 at 2.72 and 3 at 2.91 Å), 4 C (3 at 3.09 and 1 at 3.33 Å) and 3 K at 3.31 Å [3 more O at 3.58 Å]. Mg has 6 O at 2.08 Å [MgO₆ octahedron]. C has 3 O at 1.28 Å and 4 K (3 at 3.09 and 1 at 3.33 Å). O has 1 C at 1.28 Å, 1 Mg at 2.08 Å and 3 K (2 at 2.72 and 1 at 2.91 Å). The shortest K–Mg distance is 3.61 Å.", "Formation energy: −2.083 eV per atom, from bcc K (space group Im-3m), hcp Mg (space group P6_3/mmc), graphite (space group P6_3/mmc) and O₂ molecules.", "Magnetism: no moments.", "r²SCAN had relaxed the crystal to 11.98 Å³ per atom.", "Band gap (r²SCAN0): 7.56 eV, direct, at Γ. On this structure r²SCAN's gap is 5.00 eV, and direct."]}, "run_times": {"this_calculation": ["r²SCAN single point, 4 runs (11 atoms): from 6 s (25 k-points) to 8 s (320 k-points) on 4 vCPUs (AMD EPYC), summing to 30 s.", "r²SCAN relaxation (11 atoms, 108 k-points, 6 steps): 8 s on 4 vCPUs (AMD EPYC).", "r²SCAN0 relaxation (11 atoms, 25 k-points, 6 steps): 24 s on 16 vCPUs (AMD EPYC).", "r²SCAN single point with band energies, 2 runs (11 atoms, 108 k-points): 5 s (bands at 3 k-points) and 6 s (bands at 65 k-points) on 4 vCPUs (AMD EPYC).", "r²SCAN0 single point (11 atoms, 50 k-points): 8 s on 16 vCPUs (AMD EPYC).", "Together these used 12 vCPU-minutes."]}}